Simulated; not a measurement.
{"formula": "CaSi2", "space_group": "R-3m", "property": "Bader charges", "method": {"name": "r²SCAN, with Bader's analysis of the density", "program": "our DFT code", "known_error": "In our tests on over 100 crystals, our DFT code's and VASP's mean charges of an element differed by 0.01 e in the median, and by about 0.3 e at most, in perchlorates, where our DFT code's match a calculation with all the electrons."}, "notes": ["A Bader charge is not an oxidation state: in a salt it's usually smaller, and in an alloy it also counts how the atoms share the space.", "Our own script averages the atoms' charges, and gives any maximum of the density on a bond between two like atoms of a non-metal or metalloid to those atoms.", "Electrons between the atoms, as in an electride, count as an atom's unless the density has a maximum there."], "structure": {"cell": {"a": 3.867, "c": 30.373}, "sites": [["Ca", "6c", 0, 0, 0.0802], ["Si", "6c", 0, 0, 0.1824], ["Si", "6c", 0, 0, 0.3468]], "relaxed_in": "r²SCAN", "starting_structure": "a calculated one from the Materials Project"}, "values": {"mean_charges_e": {"Ca": 1.36, "Si": -0.68}, "mean_basin_volumes_Å3": {"Ca": 14.5, "Si": 25.5}}, "ground_state": {"method": "r²SCAN", "program": "our DFT code", "energy_above_hull_meV_per_atom": 0, "magnetic_order": "none"}, "run_times": {"this_property": ["Our DFT code, r²SCAN single point with Bader charges (6 atoms, 784 k-points): 7 s on 4 vCPUs (AMD EPYC)."]}}